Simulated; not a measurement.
{"formula": "BaPdPtSn2", "space_group": "P4/nmm", "property": "surface energy and work function", "of": {"face": "(0 0 1)", "terminations": ["half a plane of Ba, with Pt at 1.35 Å beneath it as cut", "half a plane of Ba, with Sn at 1.36 Å beneath it as cut"]}, "method": {"name": "r²SCAN on a slab", "program": "dft", "known_error": "In our r²SCAN tests, work functions were 0.2 eV too low on average and up to 0.7 (37 faces of 16 crystals), and five elements' mean surface energies within 21% of measurement; compounds' are untested."}, "notes": ["The surface stress is rough: in our test on one face of a metal, it went from 0.8 to 1.9 N/m with the mesh and the thickness.", "The cut leaves half of one plane on each side, and a face that ends in a whole plane can have very different values.", "The cut breaks 19.5 Ba–Sn (3.59 to 3.84 Å), 8.7 Ba–Pd (3.54 Å), 8.7 Ba–Pt (3.66 Å) and 4.3 Pt–Sn (2.71 Å) bonds per nm², for the two new faces together.", "The slab's two sides differ, so its energy and stress are their means, and any pair of numbers is in the order of the terminations.", "The slab is bare and stoichiometric. A learned potential (PET-OMat) chose its cut and starting positions, from which r²SCAN relaxed it, with its middle held. A reconstruction may have been missed, and no other thickness was tried.", "The values leave out spin–orbit coupling."], "values": {"mean_surface_energy_J_per_m2": 0.87, "work_function_eV": [1.95, 1.97], "mean_tensile_surface_stress_averaged_over_directions_N_per_m": 0.3, "outer_atoms_move_out_from_slab_middle_A": [{"Ba": -0.19}, {"Ba": -0.18}]}, "structure": {"origin_choice": 2, "cell": {"a": 4.802, "c": 10.542}, "sites": [["Ba", "2c", 0.25, 0.25, 0.2467], ["Pd", "2a", 0.75, 0.25, 0], ["Pt", "2c", 0.25, 0.25, 0.6249], ["Sn", "2b", 0.75, 0.25, 0.5], ["Sn", "2c", 0.25, 0.25, 0.8823]], "relaxed_in": "r²SCAN", "starting_structure": "a guess, made by putting other elements into another crystal's structure, and relaxing or resizing it with learned potentials", "slab": {"atoms": 40, "thickness_A": 21.1, "surface_cell": {"a": 6.79, "b": 6.79, "gamma": 90.0}}}, "ground_state": {"method": "r²SCAN", "program": "dft", "energy_above_hull_meV_per_atom": 0, "magnetic_order": "none"}, "notes_on_the_results": {"notes": ["Another cut of this face gives 0.91 J/m², as the mean of its two sides."]}, "run_times": {"this_property": ["The learned potential PET-OMat, first guess at the structure, which DFT may not use (10 atoms): 8 s on 4 vCPUs (Intel Xeon).", "The learned potential PET-OMat, screening and relaxations of candidate slabs, 3 runs (at most 112 atoms): from 51 s (1 face) to 6.0 min (13 faces) on 16 vCPUs (AMD EPYC), summing to 8.2 min.", "r²SCAN relaxation in a fixed cell, 6 runs (cell with vacuum): from 49 s (30 atoms, 32 k-points, 5 steps) to 2.4 min (30 atoms, 32 k-points, 8 steps) on 16 vCPUs, summing to 8.8 min.", "r²SCAN single point, 10 runs: from 23 s (10 atoms, 1,008 k-points) to 1.9 min (30 atoms, 60 k-points, cell with vacuum) on 16 vCPUs (Intel Xeon), summing to 10 min.", "Together these used 7.2 vCPU-hours.", "These runs were for 6 cuts of its faces together."]}}